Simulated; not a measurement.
{"formula": "K2MgHfS4", "space_group": "P2/m", "property": "electric field gradients and quadrupole couplings", "method": {"name": "r²SCAN", "program": "dft", "known_error": "In our tests on 74 crystals, 83 quadrupole couplings of various elements lay typically 10% from the measured ones, and within 25% four times in five, though small ones can be far off."}, "notes": ["The gradients are for atoms at rest. Vzz is the tensor's principal value of largest size. A coupling is the size of eQVzz/h, for the isotope's tabulated quadrupole moment Q (Stone, IAEA, INDC(NDS)-0833, 2021). A site's number counts its element's sites in the structure's order.", "Spin–orbit coupling is left out, which can move the gradients at and beside Hf. In our tests it moved some heavy elements' by next to nothing, and Bi's in Bi₂Se₃ by over half.", "The remaining notes are on the crystal's structure and ground state.", "The gap in r²SCAN is typically 20 to 30% too narrow, by our tests."], "values": {"sites": {"K1": {"Vzz_1e21_V_per_m2": -2.46, "asymmetry": 0.16, "isotope": "39K", "quadrupole_coupling_size_MHz": 3.59, "highest_NQR_line_MHz": 1.8}, "K2": {"Vzz_1e21_V_per_m2": -3.01, "asymmetry": 0.1, "isotope": "39K", "quadrupole_coupling_size_MHz": 4.39, "highest_NQR_line_MHz": 2.2}, "Mg": {"Vzz_1e21_V_per_m2": 0.75, "asymmetry": 0.18, "Vzz_axis": "towards a neighbouring S", "isotope": "25Mg", "quadrupole_coupling_size_MHz": 3.6, "highest_NQR_line_MHz": 1.07}, "Hf": {"Vzz_1e21_V_per_m2": -14.3, "asymmetry": 0.27, "isotope": "177Hf", "quadrupole_coupling_size_MHz": 1164, "highest_NQR_line_MHz": 248}, "S1": {"Vzz_1e21_V_per_m2": 0.98, "asymmetry": 0.15, "isotope": "33S", "quadrupole_coupling_size_MHz": 1.64, "highest_NQR_line_MHz": 0.822}, "S2": {"Vzz_1e21_V_per_m2": -2.89, "asymmetry": 0.57, "isotope": "33S", "quadrupole_coupling_size_MHz": 4.85, "highest_NQR_line_MHz": 2.55}}}, "structure": {"cell": {"a": 6.628, "b": 3.811, "c": 7.573, "beta": 107.04}, "sites": [["K", "1a", 0, 0, 0], ["K", "1e", 0.5, 0.5, 0], ["Mg", "1f", 0, 0.5, 0.5], ["Hf", "1g", 0.5, 0, 0.5], ["S", "2m", 0.2396, 0, 0.6891], ["S", "2n", 0.2776, 0.5, 0.3048]], "relaxed_in": "r²SCAN", "starting_structure": "a calculated one from the Alexandria database"}, "ground_state": {"method": "r²SCAN", "program": "dft", "energy_above_hull_meV_per_atom": 0, "magnetic_order": "none"}, "run_times": {"this_property": ["r²SCAN single point with electric field gradients (8 atoms, 210 k-points): 15 s on 4 vCPUs (AMD EPYC)."]}}